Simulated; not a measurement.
{"reaction": "CdMe2 + HF → CdMeF + CH4", "what": "Exchange of Me in dimethylcadmium with HF, in the gas", "ligands": {"Me": "methyl"}, "about": "Each species is calculated as one uncharged molecule in vacuum, in its lowest form found, whatever its form in a real solid, liquid or vapour. Molecules are chosen to fill series, and some have never been made.", "series": ["Exchange of Me in CdMe2 with a co-reactant, in the gas"], "method": {"program": "The DFT code, in Gaussian basis sets, with all electrons and scalar relativity (X2C).", "structures": "Shapes, conformers and spins were searched with the learned potential OrbMol-v2. The lowest few of each spin were then relaxed in PBE0-D3(BJ), which also gave the harmonic vibrations. That used x2c-TZVPPall on C and H, and the energies' basis on other atoms.", "energies": "Single points on those structures, each with a search for lower electronic states, in x2c-TZVPPall (quadruple zeta from K on) with added diffuse functions, and with no counterpoise correction. Open shells are unrestricted, and so is a singlet where that lowers it. Each species has the spin that is lowest in ωB97M-V, which is the main method. ωB97M(2) is a double hybrid.", "CCSD(T)": "On restricted Hartree–Fock orbitals, in x2c-TZVPPall, plus MP2's change on going to x2c-QZVPPall with added diffuse functions. Hf to Hg instead have cc-pwCVTZ-PP and cc-pwCVQZ-PP, with core potentials. The valence is correlated, with any shells just under it, and the rest is frozen. It isn't extrapolated to a complete basis.", "thermal_terms": "An ideal gas at 1 bar, of rigid rotors with PBE0-D3(BJ)'s unscaled harmonic vibrations. The entropy of modes under about 100 cm⁻¹ is damped by Grimme's formula. Only one conformer counts, so entropies and free energies of floppy molecules are rough. All the methods share these terms, and the spin–orbit shift.", "charges_and_bond_orders": "Intrinsic charges and spin populations come from the DFT code's own form of intrinsic atomic orbitals, and bond orders are Wiberg–Mayer indices in similar orbitals.", "spin_orbit_coupling": "Its shift is that of self-consistent two-component PBE0, in a triple-zeta basis with spin–orbit core potentials on heavy atoms. A light degenerate radical has its first-order lowering instead, and a free F, Cl or Br atom has its hydride's shift plus that lowering (an atom's from the DFT code's built-in PBE atom)."}, "check_against_measurements": "This reaction counts as unchecked, as the check had too few cases like it. On 30 measured exchange enthalpies (nearly all the mean, per ligand, of replacing all of a centre's halides, methyls or hydrides with HF or water), ωB97M-V is off by a mean of 5 kJ/mol (11%), and passes the marks that were set beforehand.", "check_of_the_search": "Of 139 random reactions that were searched again, with 2.5 times the effort and other random starts, 0 of 263 species and 2 of 32 saddles came out over 4 kJ/mol lower. The largest fall in a barrier was 41 kJ/mol (13%). The reaction enthalpies moved by a mean of 0.1 kJ/mol (0.04%). That leaves out 1 whose repeat hadn't ended.", "products_less_reactants": {"enthalpy_at_298_K_kJ_per_mol": {"ωB97M-V": -86.1, "PBE0-D3(BJ)": -81.2, "r²SCAN-D4": -95.1, "ωB97M(2)": -84.9, "CCSD(T)": -75.8}, "agreement": "The 5 values agree on its sign. They span 19 kJ/mol, or 22% of ωB97M-V's.", "its_parts_kJ_per_mol": {"ωB97M-V electronic energy": -90.4, "spin–orbit shift": 0.2, "PBE0-D3(BJ) zero-point energy": 6.0, "heating to 298 K": -2.0}, "PBE0-D3(BJ)_entropy_at_298_K_J_per_mol_K": -6, "ωB97M-V_Gibbs_energy_at_1_bar_kJ_per_mol": {"298 K": -84, "500 K": -83, "700 K": -82}, "D3(BJ)_dispersion's_part_of_PBE0's_value_kJ_per_mol": 2.6}, "barrier": {"path": "One step, in the reactant's spin, in which one molecule of the co-reactant binds to the centre, and passes a hydrogen to the leaving ligand's donor atom. No other mechanism was searched, and one may be faster. Any complex of the two reactants isn't calculated here. Where a Lewis acid meets a base such as NH3 or H2O, the barrier from their complex can be higher by 100 kJ/mol or more.", "search": "It's the lowest found in 16 tries with the learned potential OrbMol-v2, refined in PBE0-D3(BJ). It was followed downhill to both sides in PBE0-D3(BJ) too.", "check_against_measurements": "This kind of step is unchecked, as the check had no such case. A check on 9 measured activation energies (of β-hydride elimination from alkyls of B, Al and Ga, and of the decay of SiH4, Si2H6 and GeH4) missed its marks, as only 5 gave a saddle in PBE0. With ωB97M-V added for such saddles, 9 of the same cases give one, and ωB97M-V is off by a mean of 10 kJ/mol (6.3%), and most on Si2H6, whose saddle lies under its products. Its changes between like molecules are 83% off, and too few are clear for a verdict.", "from_the_separate_reactants_to_the_saddle_without_tunnelling": {"enthalpy_at_298_K_kJ_per_mol": {"ωB97M-V": 33.8, "PBE0-D3(BJ)": 30.5, "r²SCAN-D4": 16.7, "ωB97M(2)": 39.9, "CCSD(T)": 47.6}, "agreement": "The 5 values agree on its sign. They span 31 kJ/mol, or 91% of ωB97M-V's.", "its_parts_kJ_per_mol": {"ωB97M-V electronic energy": 40.9, "spin–orbit shift": 0.3, "PBE0-D3(BJ) zero-point energy": -3.1, "heating to 298 K": -4.2}, "PBE0-D3(BJ)_entropy_at_298_K_J_per_mol_K": -112, "ωB97M-V_Gibbs_energy_at_1_bar_kJ_per_mol": {"298 K": 67, "500 K": 91, "700 K": 115}, "D3(BJ)_dispersion's_part_of_PBE0's_value_kJ_per_mol": -3.8}, "saddle_in_PBE0-D3(BJ)": {"imaginary_wavenumber_cm⁻¹": 1062, "breaking": [{"bond": "F–H", "length_Å": 1.19, "order": 0.33}, {"bond": "Cd–C", "length_Å": 2.334, "order": 0.19}], "forming": [{"bond": "C–H", "length_Å": 1.383, "order": 0.51}, {"bond": "Cd–F", "length_Å": 2.272, "order": 0.1}], "moving_hydrogen's_intrinsic_charge_e": 0.3, "centre's_intrinsic_charge_e": 1.26, "atoms_Å": "Cd 0.000 0.000 0.000; C -1.605 0.967 -0.960; H -2.418 1.104 -0.247; H -1.279 1.943 -1.318; H -1.960 0.378 -1.804; C 1.799 -1.475 0.192; H 1.243 -2.367 -0.103; H 2.562 -1.822 0.898; H 2.349 -1.090 -0.670; F 0.963 0.077 2.056; H 1.417 -0.673 1.252"}}, "rates": {"method": "Transition-state theory for this one path, with no tunnelling or recrossing, for a free precursor molecule in 100 Pa of the co-reactant. It's capped where the step or its reverse would outrun the collisions of hard spheres 5 Å across. Where the two bind by over about 90 kJ/mol, most of the precursor can be held as their complex, and reacts more slowly than this. It's the forward rate alone, in the high-pressure limit, so a small molecule at a reactor's pressure can be far slower, and a surface far faster. The rates aren't checked against measurements, and an error of 10 kJ/mol changes one 8-fold at 300 °C. The methods share their entropies, whose error can be tenfold too, and isn't in the spread.", "200 °C": {"log10_of_the_rate_per_s": {"ωB97M-V": 0.3, "PBE0-D3(BJ)": 0.7, "r²SCAN-D4": 2.2, "ωB97M(2)": -0.4, "CCSD(T)": -1.2}, "spread_across_methods_in_powers_of_ten": 3.4, "in_ωB97M-V": {"set_by": "the saddle", "ΔH_kJ_per_mol": 33, "log10_of_the_prefactor_of_exp(−ΔH/RT)_per_s": 4.0}}, "300 °C": {"log10_of_the_rate_per_s": {"ωB97M-V": 1.0, "PBE0-D3(BJ)": 1.3, "r²SCAN-D4": 2.5, "ωB97M(2)": 0.4, "CCSD(T)": -0.3}, "spread_across_methods_in_powers_of_ten": 2.8, "in_ωB97M-V": {"set_by": "the saddle", "ΔH_kJ_per_mol": 33, "log10_of_the_prefactor_of_exp(−ΔH/RT)_per_s": 4.0}}, "400 °C": {"log10_of_the_rate_per_s": {"ωB97M-V": 1.5, "PBE0-D3(BJ)": 1.7, "r²SCAN-D4": 2.8, "ωB97M(2)": 1.0, "CCSD(T)": 0.4}, "spread_across_methods_in_powers_of_ten": 2.4, "in_ωB97M-V": {"set_by": "the saddle", "ΔH_kJ_per_mol": 33, "log10_of_the_prefactor_of_exp(−ΔH/RT)_per_s": 4.1}}}, "species": [{"species": "CdMe2", "name": "dimethylcadmium", "formula": "C2H6Cd", "spin": "singlet", "starts_relaxed": {"by the learned potential": 16, "by DFT, until clearly higher": 1}, "in_PBE0-D3(BJ)": {"bonds_to_the_centre": [{"ligand": "Me", "count": 2, "distances_Å": {"Cd–C": 2.111}, "bond_order": 0.56, "relaxed_force_constant_N_per_m": 196, "ligand's_intrinsic_charge_e": -0.55}], "angles_degrees": {"C–Cd–C": [180]}, "centre's_charge_e": {"intrinsic": 1.11, "Bader": 0.73}, "dipole_moment_D": 0.0, "highest_filled_level_eV": -6.87, "orbital_gap_eV": 6.48, "zero_point_energy_kJ_per_mol": 184.3, "entropy_at_298_K_J_per_mol_K": 306, "strongest_harmonic_infrared_bands_[cm⁻¹,km/mol]": [[128, 4], [541, 49], [713, 106], [3047, 47], [3135, 46]], "atoms_Å": "Cd 0.000 0.000 0.000; C -1.629 1.262 -0.460; H -2.338 1.299 0.369; H -1.282 2.278 -0.658; H -2.157 0.904 -1.346; C 1.631 -1.258 0.461; H 1.700 -2.081 -0.254; H 1.519 -1.683 1.460; H 2.569 -0.701 0.431"}}, {"species": "HF", "name": "hydrogen fluoride", "formula": "HF", "smiles": "F", "spin": "singlet"}, {"species": "CdMeF", "name": "fluoro(methyl)cadmium", "formula": "CH3CdF", "spin": "singlet", "starts_relaxed": {"by the learned potential": 24, "by DFT, until clearly higher": 3}, "in_PBE0-D3(BJ)": {"bonds_to_the_centre": [{"ligand": "Me", "count": 1, "distances_Å": {"Cd–C": 2.082}, "bond_order": 0.74, "relaxed_force_constant_N_per_m": 210, "ligand's_intrinsic_charge_e": -0.46}, {"ligand": "F", "count": 1, "distances_Å": {"Cd–F": 1.944}, "bond_order": 0.3, "relaxed_force_constant_N_per_m": 313, "ligand's_intrinsic_charge_e": -0.81}], "angles_degrees": {"C–Cd–F": [180]}, "centre's_charge_e": {"intrinsic": 1.26, "Bader": 0.98}, "dipole_moment_D": 3.31, "highest_filled_level_eV": -8.44, "orbital_gap_eV": 7.43, "zero_point_energy_kJ_per_mol": 97.7, "entropy_at_298_K_J_per_mol_K": 287, "strongest_harmonic_infrared_bands_[cm⁻¹,km/mol]": [[132, 21], [501, 9], [599, 88], [734, 72], [3068, 9]], "atoms_Å": "Cd 0.000 0.000 0.000; C -0.533 1.053 -1.715; H -1.588 1.320 -1.669; H -0.358 0.435 -2.595; H 0.064 1.960 -1.789; F 0.499 -0.982 1.601"}}, {"species": "CH4", "name": "methane", "formula": "CH4", "smiles": "C", "spin": "singlet"}], "run_times": ["search over shapes, conformers and spins, with the learned potential OrbMol-v2, 4 runs (2 to 9 atoms): 10 to 31 s each on 4 vCPUs (AMD EPYC).", "PBE0-D3(BJ) relaxations and vibrations, in the DFT code, 4 runs (2 to 9 atoms): 4 to 117 s each on 4 vCPUs (AMD EPYC).", "single points in four functionals, with PBE0's charges and bond orders, in the DFT code, 5 runs (2 to 11 atoms): 9 to 89 s each on 4 vCPUs (AMD EPYC).", "PBE0 single points without and with spin–orbit coupling, in the DFT code, 5 runs (2 to 11 atoms): 3 to 12 s each on 4 vCPUs (AMD EPYC).", "CCSD(T) in a triple-zeta basis, and MP2 in a quadruple-zeta one, in the DFT code, 2 runs (6 to 9 atoms): 16 to 17 s each on 8 vCPUs (AMD EPYC).", "CCSD(T) in a triple-zeta basis, and MP2 in a quadruple-zeta one, in the DFT code, 2 runs (2 to 5 atoms): 3 to 5 s each on 4 vCPUs (AMD EPYC).", "search for the saddle point, with the learned potential OrbMol-v2 (11 atoms): 74 s on 4 vCPUs (Intel Xeon).", "PBE0-D3(BJ) saddle search and vibrations, in the DFT code (11 atoms): 207 s on 4 vCPUs (AMD EPYC).", "CCSD(T) in a triple-zeta basis, and MP2 in a quadruple-zeta one, in the DFT code (11 atoms): 48 s on 16 vCPUs (AMD EPYC)."]}